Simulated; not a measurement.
{"title": "A matched pair for the selective deposition of HfO₂: HfCl₄, with AcOH as the inhibitor, on Mo(110) and on SiO₂", "precursor": "HfCl₄ [hafnium tetrachloride]", "inhibitor": "AcOH [acetic acid]", "co-reactant": "H₂O [water]", "series": ["Selective deposition: HfCl₄ [hafnium tetrachloride], after AcOH [acetic acid], on two surfaces. The first is each member in turn, and the second is amorphous SiO₂ with 4.1 OH per nm²", "Selective deposition: each precursor, after AcOH [acetic acid], on two surfaces. The first is bare Mo(110), and the second is amorphous SiO₂ with 4.1 OH per nm²", "Selective deposition: HfCl₄ [hafnium tetrachloride], after each inhibitor, on two surfaces. The first is bare Mo(110), and the second is amorphous SiO₂ with 4.1 OH per nm²"], "method": "Plane-wave PAW DFT, on periodic slabs. Learned potentials quenched any glass and proposed the poses and paths, and r²SCAN+rVV10 refined the lowest, so it gives the structures, bond lengths and charges. The other functionals' energies are single points on those structures, with hybrids only where the slab has a gap. A lower pose or path may exist, and only a few sorts of first reaction were searched. On a layer those were up to three sorts at what is left of the surface, and one attack on the inhibitor.", "known_errors": "Such calculations failed our test of whether they predict a measured selectivity. A kinetic rule, which we fixed beforehand, turned their energies into a call of growth on one surface, on the other, or with no selectivity. It was right for 22 of 50 published cases (44%), where always saying “no selectivity” is right for 25. Of the 25 selective cases it got 6 and had 3 backwards, and it called 9 of the other 25 selective. Where all the functionals agreed it was right for 19 of 38. On 24 further cases it got 11, as does that same guess. This tests the slabs, the energies and that rule together, and says nothing of any one energy's accuracy. The simpler comparisons of rates that are given here weren't tested themselves, and neither they nor the methods' agreement should be read as a forecast of whether or where a film grows. Each surface is one small, ideal patch, which is taken to stay as it is. A rate is that of the most reactive site that was found, however scarce, so a face with few such sites can seem as reactive as one with many. Steps, grain boundaries, dirt, later reactions, the precursor's decomposition in the gas and the growth of nuclei are left out, so a ratio of first steps' rates isn't a film's selectivity. This method's transition states missed our check against measurements: r²SCAN+rVV10 put 18 of 19, mostly of small molecules on silicon and metals, lower against the gas than experiments do, and was off by 0.38 eV on average (76% of their mean size, or 3.7 decades in a rate at 250 °C), and rev-vdW-DF2 by 0.30 eV (59%). A second check judged r²SCAN+rVV10's mean errors by pass marks that we fixed beforehand. Its measurements are mostly of small molecules, and its desorptions mostly of weakly bound ones, near 200 K. The 55 free-energy barriers to desorption from metals were 22% off, mostly too high, which passes, but is no better than guessing one value for all (rev-vdW-DF2 was 30% off, mostly too low, and misses). Without Au and Ag r²SCAN+rVV10's error is 32%, which would miss. The 31 on bare oxides and graphite were 18% off, which passes (rev-vdW-DF2 was 29% off, and misses). The 20 prefactors of desorption were 1.5 decades off, mostly too high, which only just passes, but is no better than guessing one value for all. The 16 free-energy barriers to a first reaction on metals were 26% off, mostly too low, which misses (rev-vdW-DF2 was 26% off, mostly too low, and misses). The 14 free-energy barriers to a layer's decomposition on metals were 51% off, mostly too high, which misses, and is no better than guessing one value for all (rev-vdW-DF2 was 50% off, and misses). The worst was four times too high, in a perfect layer that left its fragments no free site, and 3 more layers gave no value. The 10 chances that a precursor reacts at a collision were 4.2 decades off, too high in 8, which misses, and is no better than guessing one value for all (rev-vdW-DF2 was 4.0 decades off, too high in 8, and misses). About half of those references are our estimates from the dose that saturates a face, whereas the calculation is for its best site. The 12 chances that H₂ or CH₄ reacts at a collision with a metal were 1.6 decades off, too high in 12, which passes (rev-vdW-DF2 was 1.0 decades off, too high in 10, and passes). The 43 full layers' densities were 27% off, which misses. On metals the outcome was right for 42 of 43 molecules that react on heating, and 18 of 27 that leave whole, which misses. Another 5 of its slowest cases hadn't ended. No rate was checked for a precursor of Mo, Ru or Hf, on a native oxide, or for any precursor on a layer. The SiO₂ slab isn't in its lowest form. The values here count from the slab as it was prepared, unless they say otherwise.", "definitions": "Energies are electronic ones, in eV, with no zero-point term. A binding energy, a top and a reaction energy count from the surface and the molecule apart, and are negative where they lie lower. A reaction's top is its highest saddle, or what stands in for one, and its products may lie higher still. Its barrier is that top above the whole molecule's bound state, as it's given. No barrier was searched between that state and the gas or a path's start, so the desorption barrier is taken as the binding's size. A reaction's values are those of the site where its path was followed, and its product may lie lower at another. A table of the fastest reaction's rates takes each method's own fastest at each temperature. But on a layer each reaction's way in from the gas was followed too, and gives the top where it's the harder step. A layer's loss counts from the intact layer, with any co-reactant apart. It's that of one of the better-held molecules, so a weaker one may go sooner, and the last ones later. A method that has no value for it is given r²SCAN+rVV10's in the fates. Those and the uptakes are a freshly dosed layer's, before any co-reactant. A star marks what is bound to the surface, and ·H a molecule or ligand that has taken up a hydrogen.", "rates": {"about": "Rates are by transition-state theory, from each named method's energies on r²SCAN+rVV10's structures, with a value for each temperature. The spread is the range of the methods' logarithms. rev-vdW-DF2 and optB88-vdW are close kin, so their agreement shows little. Gases are ideal, with their translation, rigid rotation, symmetry number and spin. Calculated vibrations are r²SCAN+rVV10's harmonic ones, of the whole molecule and of the surface's light atoms that it engages. A small imaginary one counts as real, and any under 50 cm⁻¹ is raised to that. Vibrations from the clean face are r²SCAN+rVV10's harmonic ones for the same sort of state without the inhibitor, so they leave out any entropy that crowding takes. Estimated vibrations come from a rule of ours, which turns a gas's rigid motions into soft vibrations and is fitted to calculated ones, so their prefactors are only typical ones. On 919 calculated states, most of them outside that fit, it misses the free energy's thermal part by 12% on average (about 13-fold in a rate at 280 °C), and by far more with bulky ligands, so it's shifted to match a like calculated state where there is one. Every site is taken to cover 0.2 nm², to match the calculated one, to ignore its neighbours and to trap each molecule that strikes it while it's empty. Desorption follows from that by detailed balance. “At once” marks a constant over kT/h, about 10¹³ s⁻¹, where this theory fails and no spread is given. A reaction's rate is how fast an unreacted site is converted for good, if that were its only reaction. A product can fall back until its by-product leaves, or until a further step uses it up, which is assumed to take a second. Only the time that a site spends unreacted is counted, so a rate can exceed that step's. A reaction with no barrier, whose product lies below the bound molecule, is taken straight from the gas, with no wait as that molecule, so its rate is an upper limit. A layer's group that leaves as a molecule counts as lost only once it's in the gas. An H atom that splits off an arriving molecule on a metal is assumed not to return. The rate includes the wait for a molecule, so it can't exceed the collisions, and methods that all reach that limit may still differ on the barrier. Tunnelling, other conformers and a weakly bound molecule's free gliding are left out, so the spread isn't the whole error. These are single steps on an ideal face, and not rates of growth.", "celsius": [150, 250, 350], "pressures_Pa": {"precursor": 10, "inhibitor": 100, "co-reactant": 100}}, "surfaces": {"Mo(110)": {"is": "bare Mo(110)", "work_function_eV": {"r²SCAN+rVV10": 4.74}}, "SiO₂": {"is": "amorphous SiO₂ with 4.1 OH per nm²", "note": "This is one patch of 1.5 nm² of one glass, whose sites differ from each other and from other patches'. It has strained small rings, and hollows about 5 Å deep.", "slab's_band_edges_from_the_vacuum_eV": {"r²SCAN+rVV10": {"highest_filled": -8.15, "lowest_empty": -1.93}, "HSE06-D3(BJ)": {"highest_filled": -9.09, "lowest_empty": -1.75}}}}, "precursor_on_the_clean_surfaces": {"Mo(110)": {"cell": "1.12 nm², 64 atoms before the gas, 3×3 k-points and 510 eV", "whole_molecule": {"held_by": "4 bonds between its Hf and the face's Mo and 6 bonds between its Cl and the face's Mo", "shortest_distances_Å": {"its Hf to the face's Mo": 2.73, "its Cl to the face's Mo": 2.55}, "its_most_stretched_bond": "Hf–Cl, by 17%", "bader_charge_of_the_bound_molecule_e": -1.01, "binding_energy_eV": {"r²SCAN+rVV10": -3.23, "rev-vdW-DF2": -2.88, "optB88-vdW": -2.82, "spread": "0.41 eV (13%)"}, "vibrations": "calculated", "desorption": {"log10_prefactor_per_second_at_250_C": 17.1, "log10_rate_constant_per_second": {"r²SCAN+rVV10": [-20.1, -13.0, -8.2], "rev-vdW-DF2": [-15.9, -9.6, -5.3], "optB88-vdW": [-15.2, -9.0, -4.9], "spread": [4.9, 4.0, 3.3]}}}, "fastest_reaction_by_r²SCAN+rVV10_at_250_C": {"equation": "HfCl₄ → HfCl₃* + Cl*", "doubts": ["Some of these results are doubtful; see the notes after them."], "sort": "scission of its Hf–Cl bond", "lengths_at_its_top_Å": {"Hf–Cl, parting": 3.17}, "bader_charge_of_the_gas's_atoms_at_its_end_e": -1.1, "barrier_eV": {"r²SCAN+rVV10": 0.05, "rev-vdW-DF2": 0.04, "optB88-vdW": 0.06, "spread": "0.02 eV"}, "top_eV": {"r²SCAN+rVV10": -3.18, "rev-vdW-DF2": -2.84, "optB88-vdW": -2.76, "spread": "0.42 eV (13%)"}, "reaction_energy_eV": {"r²SCAN+rVV10": -3.18, "rev-vdW-DF2": -2.85, "optB88-vdW": -2.76, "spread": "0.42 eV (13%)"}, "vibrations": "calculated and estimated", "log10_prefactor_per_second_at_250_C": 13.1, "notes_on_the_results": {"doubts": ["By r²SCAN+rVV10 at 250 °C its product mostly falls back, so its rate rests on the assumed further step, and would be higher if that is quicker, as when its parts move apart on the metal or one of them desorbs.", "Its product is only a shoulder just past the saddle, and no settled form of it was found.", "Its top has no imaginary vibration among the atoms that were moved, so it's very flat, or needs more of the face to move."]}}, "log10_rate_of_the_fastest_reaction_per_site_per_second": {"r²SCAN+rVV10": [-0.6, -0.5, -0.4], "rev-vdW-DF2": [-0.4, -0.3, -0.3], "optB88-vdW": [-0.7, -0.6, -0.5], "spread": [0.3, 0.3, 0.2]}}, "SiO₂": {"cell": "1.45 nm², 101 atoms before the gas, 1×1 k-points and 540 eV", "whole_molecule": {"held_by": "2 bonds between its Hf and the face's O and 2 hydrogen bonds between its Cl and the face's H", "shortest_distances_Å": {"its Hf to the face's O": 2.32, "its Cl to the face's H": 2.36}, "its_most_stretched_bond": "Hf–Cl, by 6%", "bader_charge_of_the_bound_molecule_e": -0.04, "binding_energy_eV": {"r²SCAN+rVV10": -1.32, "rev-vdW-DF2": -1.03, "optB88-vdW": -1.28, "HSE06-D3(BJ)": -1.36, "ωB97M-V": -1.44, "spread": "0.41 eV (31%)"}, "vibrations": "calculated", "desorption": {"log10_prefactor_per_second_at_250_C": 17.4, "log10_rate_constant_per_second": {"r²SCAN+rVV10": [3.0, 5.7, 7.6], "rev-vdW-DF2": [6.4, 8.5, 9.9], "optB88-vdW": [3.5, 6.2, 8.0], "HSE06-D3(BJ)": [2.5, 5.4, 7.3], "ωB97M-V": [1.6, 4.6, 6.7], "spread": [4.8, 3.9, 3.2]}}}, "fastest_reaction_by_r²SCAN+rVV10_at_250_C": {"equation": "O–H* + HfCl₄ → O–HfCl₃* + HCl", "sort": "exchange of its Cl with the face's O–H", "lengths_at_its_top_Å": {"O–H, parting": 1.39, "H–Cl, forming": 1.43, "Hf–O, forming": 2.1}, "barrier_eV": {"r²SCAN+rVV10": 0.59, "rev-vdW-DF2": 0.57, "optB88-vdW": 0.59, "HSE06-D3(BJ)": 0.63, "ωB97M-V": 0.72, "spread": "0.15 eV (25%)"}, "top_eV": {"r²SCAN+rVV10": -0.73, "optB88-vdW": -0.69, "HSE06-D3(BJ)": -0.73, "ωB97M-V": -0.72}, "reaction_energy_with_the_by_product_in_the_gas_eV": {"r²SCAN+rVV10": -0.56, "rev-vdW-DF2": -0.43, "optB88-vdW": -0.59, "HSE06-D3(BJ)": -0.66, "ωB97M-V": -0.67, "spread": "0.24 eV (43%)"}, "desorption_barrier_of_the_by_product_eV": {"r²SCAN+rVV10": 0.5, "rev-vdW-DF2": 0.4, "optB88-vdW": 0.49, "HSE06-D3(BJ)": 0.43, "ωB97M-V": 0.49, "spread": "0.10 eV (20%)"}, "vibrations": "calculated", "log10_prefactor_per_second_at_250_C": 12.5}, "log10_rate_of_the_fastest_reaction_per_site_per_second": {"r²SCAN+rVV10": [4.2, 4.1, 4.0], "rev-vdW-DF2": [4.1, 3.7, 3.1], "optB88-vdW": [4.2, 4.1, 4.0], "HSE06-D3(BJ)": [4.2, 4.1, 4.0], "ωB97M-V": [4.1, 4.1, 4.0], "spread": [0.1, 0.4, 0.9]}}}, "inhibitor_on_the_clean_surfaces": {"Mo(110)": {"cell": "1.12 nm², 64 atoms before the gas, 3×3 k-points and 540 eV", "doubts": ["Some of these results are doubtful; see the notes after them."], "whole_molecule": {"held_by": "1 bond between its C and the face's Mo and 4 bonds between its O and the face's Mo", "shortest_distances_Å": {"its C to the face's Mo": 2.16, "its O to the face's Mo": 2.13}, "its_most_stretched_bond": "C–O, by 20%", "bader_charge_of_the_bound_molecule_e": -1.01, "binding_energy_eV": {"r²SCAN+rVV10": -1.94, "rev-vdW-DF2": -1.69, "optB88-vdW": -1.72, "spread": "0.25 eV (13%)"}, "vibrations": "calculated", "desorption": {"log10_prefactor_per_second_at_250_C": 18.7, "log10_rate_constant_per_second": {"r²SCAN+rVV10": [-4.0, 0.3, 3.3], "rev-vdW-DF2": [-1.0, 2.8, 5.3], "optB88-vdW": [-1.4, 2.5, 5.1], "spread": [3.0, 2.5, 2.0]}}}, "fastest_reaction_by_r²SCAN+rVV10_at_250_C": {"equation": "AcOH → C₂H₃O* + O* + H*, in which further bonds part too", "sort": "scission of its O–H bond", "lengths_at_its_top_Å": {"O–H, parting": 1.26}, "bader_charge_of_the_gas's_atoms_at_its_end_e": -2.68, "barrier_eV": {"r²SCAN+rVV10": 0.53, "rev-vdW-DF2": 0.48, "optB88-vdW": 0.53, "spread": "0.05 eV (9%)"}, "top_eV": {"r²SCAN+rVV10": -1.41, "rev-vdW-DF2": -1.21, "optB88-vdW": -1.19, "spread": "0.22 eV (16%)"}, "reaction_energy_eV": {"r²SCAN+rVV10": -4.46, "rev-vdW-DF2": -4.04, "optB88-vdW": -4.04, "spread": "0.42 eV (9%)"}, "vibrations": "calculated", "log10_prefactor_per_second_at_250_C": 13.1, "notes_on_the_results": {"doubts": ["Bonds other than its own changed too, and the energies include that."]}}, "log10_rate_of_the_fastest_reaction_per_site_per_second": {"r²SCAN+rVV10": [5.5, 5.5, 5.4], "rev-vdW-DF2": [5.5, 5.5, 5.4], "optB88-vdW": [5.5, 5.5, 5.4], "spread": [0.0, 0.0, 0.0]}, "other_reactions": [{"equation": "AcOH → C₂H₃O₂* + H*, by C–H scission", "doubts": ["Some of these results are doubtful; see the notes after them."], "r²SCAN+rVV10": {"reaction_energy_eV": -2.2}, "notes_on_the_results": {"doubts": ["Its reaction energy is that of a lower form of the product, to which no way was calculated."]}}], "notes_on_the_results": {"doubts": ["The bound molecule has a bond far longer than in the gas (C–O, by 20%), so it's only loosely called whole."]}}, "SiO₂": {"cell": "1.45 nm², 101 atoms before the gas, 1×1 k-points and 540 eV", "whole_molecule": {"held_by": "2 hydrogen bonds between its O and the face's H and 1 hydrogen bond between its H and the face's O", "shortest_distances_Å": {"its O to the face's H": 1.74, "its H to the face's O": 1.82}, "bader_charge_of_the_bound_molecule_e": 0.03, "binding_energy_eV": {"r²SCAN+rVV10": -1.1, "rev-vdW-DF2": -1.05, "optB88-vdW": -1.18, "HSE06-D3(BJ)": -1.12, "ωB97M-V": -1.06, "spread": "0.13 eV (12%)"}, "vibrations": "calculated", "desorption": {"log10_prefactor_per_second_at_250_C": 17.8, "log10_rate_constant_per_second": {"r²SCAN+rVV10": [5.9, 8.2, 9.7], "rev-vdW-DF2": [6.5, 8.7, 10.1], "optB88-vdW": [4.9, 7.4, 9.0], "HSE06-D3(BJ)": [5.7, 8.0, 9.6], "ωB97M-V": [6.4, 8.6, 10.0], "spread": [1.6, 1.3, 1.1]}}}, "fastest_reaction_by_r²SCAN+rVV10_at_250_C": {"equation": "OH* + AcOH → OAc* + H₂O", "sort": "condensation of its O–H with the face's O–H group", "lengths_at_its_top_Å": {"O–H, parting": 1.17, "Si–O, parting": 1.78, "H–O, forming": 1.22, "Si–O, forming": 1.84}, "barrier_eV": {"r²SCAN+rVV10": 1.08, "rev-vdW-DF2": 1.09, "optB88-vdW": 1.15, "HSE06-D3(BJ)": 1.16, "ωB97M-V": 1.15, "spread": "0.08 eV (7%)"}, "top_eV": {"r²SCAN+rVV10": -0.02, "rev-vdW-DF2": 0.04, "optB88-vdW": -0.04, "HSE06-D3(BJ)": 0.04, "ωB97M-V": 0.09, "spread": "0.13 eV"}, "reaction_energy_with_the_by_product_in_the_gas_eV": {"r²SCAN+rVV10": 0.02, "rev-vdW-DF2": 0.08, "optB88-vdW": -0.01, "HSE06-D3(BJ)": 0.03, "ωB97M-V": -0.02, "spread": "0.10 eV"}, "the_same_with_the_product_settled_to_a_lower_form_which_the_rates_do_not_use_eV": {"r²SCAN+rVV10": -0.14, "rev-vdW-DF2": -0.14, "optB88-vdW": -0.2, "HSE06-D3(BJ)": -0.17, "ωB97M-V": -0.16, "spread": "0.06 eV (43%)"}, "desorption_barrier_of_the_by_product_eV": {"r²SCAN+rVV10": 0.55, "rev-vdW-DF2": 0.53, "optB88-vdW": 0.59, "HSE06-D3(BJ)": 0.54, "ωB97M-V": 0.48, "spread": "0.11 eV (20%)"}, "vibrations": "calculated", "log10_prefactor_per_second_at_250_C": 12.2}, "log10_rate_of_the_fastest_reaction_per_site_per_second": {"r²SCAN+rVV10": [-0.1, 0.0, 0.0], "rev-vdW-DF2": [-0.7, -0.6, -0.6], "optB88-vdW": [-0.5, 0.1, 0.1], "HSE06-D3(BJ)": [-0.9, -0.6, -0.6], "ωB97M-V": [-1.3, -1.1, -0.9], "spread": [1.2, 1.2, 1.0]}, "other_reactions": [{"equation": "AcOH → OAc* + H*, by O–H scission, opening one of the face's Si–O bonds", "doubts": ["Its top is the highest structure on the lowest way through all that DFT's search calculated, and may be no true saddle.", "Some of these results are doubtful; see the notes after them."], "r²SCAN+rVV10": {"reaction_energy_eV": -0.92}, "notes_on_the_results": {"doubts": ["At 250 °C its product mostly falls back.", "Its top has no imaginary vibration among the atoms that were moved, so it's very flat, or needs more of the face to move."]}}]}}, "inhibitor_layers": {"Mo(110)": {"form": "a layer of C₂H₃O and O from AcOH, held by C–Mo and O–Mo bonds (AcOH → C₂H₃O* + O* + ½ H₂)", "doubts": ["Some of these results are doubtful; see the notes after them."], "molecules_in_the_cell": 6, "molecules_per_nm2": 3.9, "height_Å": 3.7, "bonds_to_the_face_of_its_largest_fragment": {"C–Mo": {"for_each_molecule": 2.8, "mean_Å": 2.27}, "O–Mo": {"for_each_molecule": 2.7, "mean_Å": 2.21}}, "share_of_the_face_hidden_from_above": 0.85, "widest_opening_from_above_Å": 1.7, "widest_opening_with_one_missing_Å": 2.7, "energy_of_adding_the_first_eV": {"r²SCAN+rVV10": -3.98, "rev-vdW-DF2": -3.7, "optB88-vdW": -3.73, "spread": "0.28 eV (7%)"}, "loss_by_heat": {"equation": "C₂H₃O* → CH₃* + CO*", "doubts": ["An acid's layer on a metal may also decompose by C–O or C–H scission, which wasn't searched, and so may go far sooner than this.", "Some of these results are doubtful; see the notes after them."], "vibrations": "calculated and estimated", "notes_on_the_results": {"doubts": ["By r²SCAN+rVV10 at 250 °C its product mostly falls back, so its rate of crossing is an upper limit on its decomposing by this path.", "In C₂H₃O* → CH₃* + CO* nothing was followed to the gas. Its products lie where the path ended, which may be far above their lowest places. So the molecule may decompose nearly as fast as it crosses that top."]}}, "loss_by_H₂O": {"equation": "C₂H₃O* + H₂O → C₂H₄O + OH*", "doubts": ["Some of these results are doubtful; see the notes after them."], "vibrations": "calculated", "notes_on_the_results": {"doubts": ["The layer is crowded, in that its weakest molecule gains 1.1 eV less than a lone one in r²SCAN+rVV10. Any one molecule's loss can relieve that, so a fast loss may only thin the layer."]}}, "notes_on_the_results": {"doubts": ["A lone molecule's first product reacted further as DFT relaxed it, and the layer is of what it became. In a crowded layer that might not happen."]}}, "SiO₂": {"form": "a layer of C₂H₃O₂ from AcOH, held by O–Si bonds, in place of some of the face's OH (AcOH + OH* → C₂H₃O₂* + H₂O)", "molecules_in_the_cell": 5, "molecules_per_nm2": 3.4, "height_Å": 2.2, "bonds_to_the_face": {"O–Si": {"for_each_molecule": 1.0, "mean_Å": 1.65}}, "hydrogen_bonds": {"the face's O–H to its O": {"for_each_molecule": 0.2, "mean_Å": 1.73}}, "share_of_the_face_hidden_from_above": 0.6, "widest_opening_from_above_Å": 4.5, "widest_opening_with_one_missing_Å": 7.0, "face's_protons_left_in_the_cell": {"O–H": 1}, "energy_of_adding_the_first_eV": {"r²SCAN+rVV10": -0.14, "rev-vdW-DF2": -0.14, "optB88-vdW": -0.2, "HSE06-D3(BJ)": -0.17, "ωB97M-V": -0.16, "spread": "0.06 eV (43%)"}, "loss_by_heat": {"equation": "C₂H₃O₂* + H* → AcOH", "doubts": ["Some of these results are doubtful; see the notes after them."], "reaction_energy_with_the_by_product_in_the_gas_eV": {"r²SCAN+rVV10": 1.58, "rev-vdW-DF2": 1.35, "optB88-vdW": 1.54, "HSE06-D3(BJ)": 1.57, "ωB97M-V": 1.6, "spread": "0.25 eV (16%)"}, "vibrations": "calculated", "notes_on_the_results": {"doubts": ["The step C₂H₃O₂* + H* → AcOH uses up a cell's 1 remaining acidic H, so by itself it can take at most 1 of its 5 molecules, and only thins the layer.", "The layer is crowded, in that its weakest molecule gains 0.3 eV less than a lone one in r²SCAN+rVV10. Any one molecule's loss can relieve that, so a fast loss may only thin the layer."]}}, "loss_by_H₂O": {"equation": "C₂H₃O₂* + H₂O → AcOH + OH*", "doubts": ["Some of these results are doubtful; see the notes after them."], "vibrations": "calculated", "notes_on_the_results": {"doubts": ["One of its bonds parts where no saddle was located, so its saddle is that of another stage.", "The layer is crowded, in that its weakest molecule gains 0.3 eV less than a lone one in r²SCAN+rVV10. Any one molecule's loss can relieve that, so a fast loss may only thin the layer."]}}}}, "precursor_on_a_full_layer": {"Mo(110)": {"note": "These take the layer as given, though r²SCAN+rVV10 doesn't show it to stay at 250 or 350 °C.", "cell": "1.54 nm², with 130 atoms in the slab and its layer, 2×2 k-points and a cutoff of 540 eV", "not_searched": ["No further reaction was searched, since in the learned potential the precursor reacts freely with the face itself."], "whole_molecule": {"held_by": "bonding of its Hf to an inhibitor's O, bonding of its Cl to the face's Mo and bonding of its Hf to the face's Mo", "shortest_distances_Å": {"its Cl to the face's Mo": 2.5, "its Hf to an inhibitor's O": 2.15}, "height_of_its_Hf_above_the_undisturbed_layer's_highest_heavy_atom_Å": -0.1, "bader_charge_of_the_bound_molecule_e": -0.05, "binding_energy_eV": {"r²SCAN+rVV10": -1.83, "rev-vdW-DF2": -1.43, "optB88-vdW": -1.68, "spread": "0.40 eV (22%)"}, "vibrations": "estimated", "desorption": {"log10_prefactor_per_second_at_250_C": 17.1, "log10_rate_constant_per_second": {"r²SCAN+rVV10": [-3.5, 0.5, 3.1], "rev-vdW-DF2": [1.3, 4.3, 6.4], "optB88-vdW": [-1.7, 1.9, 4.3], "spread": [4.8, 3.8, 3.3]}}}, "fastest_reaction_by_r²SCAN+rVV10_at_250_C": {"equation": "HfCl₄ → its products* (Hf–Cl parted)", "doubts": ["Some of these results are doubtful; see the notes after them."], "sort": "the reaction of a pose as DFT relaxed it", "reaction_energy_eV": {"r²SCAN+rVV10": -2.4, "rev-vdW-DF2": -1.99, "optB88-vdW": -2.2, "spread": "0.41 eV (17%)"}, "vibrations": "estimated", "notes_on_the_results": {"doubts": ["No barrier was found on the path to its product, so its rate is an upper limit.", "That nothing hinders its way from the gas is the learned potential's finding alone."]}}, "log10_rate_of_the_fastest_reaction_per_site_per_second": {"r²SCAN+rVV10": [4.2, 4.1, 4.1], "rev-vdW-DF2": [4.2, 4.1, 2.2], "optB88-vdW": [4.2, 4.1, 3.7], "spread": [0.0, 0.0, 1.9]}, "other_reactions": [{"equation": "HfCl₄ → HfCl₃* + Cl*", "doubts": ["Some of these results are doubtful; see the notes after them."], "r²SCAN+rVV10": {"reaction_energy_eV": -2.4}, "notes_on_the_results": {"doubts": ["No barrier was found.", "That nothing hinders its way from the gas is the learned potential's finding alone."]}}]}, "SiO₂": {"note": "These take the layer as given, though r²SCAN+rVV10 doesn't show it to stay at 150 or 250 or 350 °C.", "cell": "1.45 nm², with 126 atoms in the slab and its layer, 1×1 k-points and a cutoff of 540 eV", "whole_molecule": {"held_by": "bonding of its Hf to an inhibitor's O", "shortest_distances_Å": {"its Hf to an inhibitor's O": 2.26}, "height_of_its_Hf_above_the_undisturbed_layer's_highest_heavy_atom_Å": -0.5, "bader_charge_of_the_bound_molecule_e": -0.06, "binding_energy_eV": {"r²SCAN+rVV10": -1.36, "rev-vdW-DF2": -1.12, "optB88-vdW": -1.37, "HSE06-D3(BJ)": -1.37, "ωB97M-V": -1.45, "spread": "0.33 eV (24%)"}, "vibrations": "estimated", "desorption": {"log10_prefactor_per_second_at_250_C": 17.8, "log10_rate_constant_per_second": {"r²SCAN+rVV10": [1.6, 4.7, 6.8], "rev-vdW-DF2": [4.5, 7.1, 8.8], "optB88-vdW": [1.6, 4.7, 6.8], "HSE06-D3(BJ)": [1.5, 4.6, 6.7], "ωB97M-V": [0.6, 3.9, 6.1], "spread": [3.9, 3.2, 2.7]}}}, "fastest_reaction_by_r²SCAN+rVV10_at_250_C": {"equation": "O–H* + HfCl₄ → O–HfCl₃* + HCl", "sort": "exchange of its Cl with the face's O–H", "lengths_at_its_top_Å": {"O–H, parting": 1.53, "H–Cl, forming": 1.38, "Hf–O, forming": 2.15}, "barrier_eV": {"r²SCAN+rVV10": 1.18, "rev-vdW-DF2": 1.18, "optB88-vdW": 1.17, "HSE06-D3(BJ)": 1.29, "ωB97M-V": 1.21, "spread": "0.12 eV (10%)"}, "top_eV": {"r²SCAN+rVV10": -0.18, "rev-vdW-DF2": 0.06, "optB88-vdW": -0.19, "HSE06-D3(BJ)": -0.08, "ωB97M-V": -0.24, "spread": "0.30 eV (167%)"}, "reaction_energy_with_the_by_product_in_the_gas_eV": {"r²SCAN+rVV10": -0.24, "rev-vdW-DF2": -0.1, "optB88-vdW": -0.3, "HSE06-D3(BJ)": -0.29, "ωB97M-V": -0.39, "spread": "0.29 eV (121%)"}, "vibrations": "calculated and from the clean face and estimated", "log10_prefactor_per_second_at_250_C": 13.1, "notes_on_the_results": {"doubts": ["In DFT its products didn't keep the equation's bonds while they lay together on the surface, so only their energy apart is given."]}}, "log10_rate_of_the_fastest_reaction_per_site_per_second": {"r²SCAN+rVV10": [-0.9, 1.1, 0.9], "rev-vdW-DF2": [-1.4, -1.1, -1.1], "optB88-vdW": [-0.8, 1.2, 1.0], "HSE06-D3(BJ)": [-2.1, 0.1, 0.1], "ωB97M-V": [-1.1, 1.4, 1.4], "spread": [1.3, 2.5, 2.5]}, "other_reactions": [{"equation": "[C₂H₃O₂]* + HfCl₄ → Cl* + [C₂H₃O₂]HfCl₃, where the inhibitor's group is in square brackets", "doubts": ["Some of these results are doubtful; see the notes after them."], "r²SCAN+rVV10": {"reaction_energy_with_the_by_product_in_the_gas_eV": 0.09}, "notes_on_the_results": {"doubts": ["Its saddle wasn't followed down to the reactants and the products.", "Its saddle is so flat that the precursor's and the reacting atoms' vibrations show no unstable mode, so it may be only a shoulder.", "In the learned potential its products didn't keep the equation's bonds while they lay together on the surface, so only their energy apart is given.", "Other bonds changed too, or an inhibitor was pushed up, and the energies include that."]}}]}}, "precursor_on_a_layer_with_one_molecule_missing": {"Mo(110)": {"note": "These take the layer as given, though r²SCAN+rVV10 doesn't show it to stay at 250 or 350 °C.", "cell": "1.54 nm², with 123 atoms in the slab and its layer, 2×2 k-points and a cutoff of 540 eV", "not_searched": ["No further reaction was searched, since in the learned potential the precursor reacts freely with the face itself."], "whole_molecule": {"held_by": "bonding of its Hf to an inhibitor's O, bonding of its Cl to the face's Mo and bonding of its Hf to the face's Mo", "shortest_distances_Å": {"its Cl to the face's Mo": 2.53, "its Hf to an inhibitor's O": 2.06}, "height_of_its_Hf_above_the_undisturbed_layer's_highest_heavy_atom_Å": -0.4, "bader_charge_of_the_bound_molecule_e": -0.14, "binding_energy_eV": {"r²SCAN+rVV10": -2.63, "rev-vdW-DF2": -2.2, "optB88-vdW": -2.31, "spread": "0.43 eV (16%)"}, "vibrations": "estimated", "desorption": {"log10_prefactor_per_second_at_250_C": 17.1, "log10_rate_constant_per_second": {"r²SCAN+rVV10": [-13.0, -7.2, -3.3], "rev-vdW-DF2": [-7.8, -3.0, 0.2], "optB88-vdW": [-9.1, -4.1, -0.7], "spread": [5.2, 4.2, 3.5]}}}, "fastest_reaction_by_r²SCAN+rVV10_at_250_C": {"equation": "HfCl₄ → its products* (Hf–Cl parted)", "doubts": ["Some of these results are doubtful; see the notes after them."], "sort": "the reaction of a pose as DFT relaxed it", "reaction_energy_eV": {"r²SCAN+rVV10": -2.99, "rev-vdW-DF2": -2.55, "optB88-vdW": -2.66, "spread": "0.44 eV (15%)"}, "vibrations": "estimated", "notes_on_the_results": {"doubts": ["No barrier was found on the path to its product, so its rate is an upper limit.", "That nothing hinders its way from the gas is the learned potential's finding alone."]}}, "log10_rate_of_the_fastest_reaction_per_site_per_second": {"r²SCAN+rVV10": [4.2, 4.1, 4.1], "rev-vdW-DF2": [4.2, 4.1, 4.1], "optB88-vdW": [4.2, 4.1, 4.1], "spread": [0.0, 0.0, 0.0]}}, "SiO₂": {"note": "These take the layer as given, though r²SCAN+rVV10 doesn't show it to stay at 150 or 250 or 350 °C.", "cell": "1.45 nm², with 121 atoms in the slab and its layer, 1×1 k-points and a cutoff of 540 eV", "whole_molecule": {"held_by": "bonding of its Hf to an inhibitor's O", "shortest_distances_Å": {"its Hf to an inhibitor's O": 2.29}, "height_of_its_Hf_above_the_undisturbed_layer's_highest_heavy_atom_Å": -0.5, "bader_charge_of_the_bound_molecule_e": -0.04, "binding_energy_eV": {"r²SCAN+rVV10": -1.27, "rev-vdW-DF2": -1.01, "optB88-vdW": -1.25, "HSE06-D3(BJ)": -1.24, "ωB97M-V": -1.35, "spread": "0.34 eV (27%)"}, "vibrations": "estimated", "desorption": {"log10_prefactor_per_second_at_250_C": 17.7, "log10_rate_constant_per_second": {"r²SCAN+rVV10": [2.7, 5.5, 7.5], "rev-vdW-DF2": [5.7, 8.0, 9.6], "optB88-vdW": [2.9, 5.7, 7.6], "HSE06-D3(BJ)": [3.0, 5.8, 7.7], "ωB97M-V": [1.7, 4.8, 6.8], "spread": [4.0, 3.2, 2.8]}}}, "fastest_reaction_by_r²SCAN+rVV10_at_250_C": {"equation": "O–H* + HfCl₄ → O–HfCl₃* + HCl", "sort": "exchange of its Cl with the face's O–H", "lengths_at_its_top_Å": {"O–H, parting": 1.53, "H–Cl, forming": 1.36, "Hf–O, forming": 2.08}, "barrier_eV": {"r²SCAN+rVV10": 0.77, "rev-vdW-DF2": 0.74, "optB88-vdW": 0.75, "HSE06-D3(BJ)": 0.79, "ωB97M-V": 0.83, "spread": "0.09 eV (12%)"}, "top_eV": {"r²SCAN+rVV10": -0.5, "rev-vdW-DF2": -0.27, "optB88-vdW": -0.5, "HSE06-D3(BJ)": -0.45, "ωB97M-V": -0.51, "spread": "0.24 eV (48%)"}, "reaction_energy_with_the_by_product_in_the_gas_eV": {"rev-vdW-DF2": -0.32, "optB88-vdW": -0.49, "HSE06-D3(BJ)": -0.51, "ωB97M-V": -0.57}, "desorption_barrier_of_the_by_product_eV": {"rev-vdW-DF2": 0.23, "optB88-vdW": 0.32}, "vibrations": "calculated and from the clean face and estimated", "log10_prefactor_per_second_at_250_C": 13.1}, "log10_rate_of_the_fastest_reaction_per_site_per_second": {"r²SCAN+rVV10": [3.8, 3.9, 3.4], "rev-vdW-DF2": [2.8, 2.1, 1.7], "optB88-vdW": [3.9, 3.9, 3.4], "HSE06-D3(BJ)": [3.7, 3.7, 3.1], "ωB97M-V": [3.2, 3.9, 3.5], "spread": [1.1, 1.8, 1.8]}, "other_reactions": [{"equation": "[C₂H₃O₂]* + HfCl₄ → Cl* + [C₂H₃O₂]HfCl₃, where the inhibitor's group is in square brackets", "r²SCAN+rVV10": {"reaction_energy_with_the_by_product_in_the_gas_eV": 0.06}}]}}}